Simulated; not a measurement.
{"formula": "Cs5RbZnFeO5", "space_group": "Cm", "property": "effective masses", "method": {"name": "r²SCAN+U without spin–orbit coupling or phonons, as the bare bands' conductivity masses, averaged over each edge's carriers at 300 K", "program": "The DFT code and BoltzTraP2 26.3.1"}, "notes": ["A carrier's mass is the harmonic mean over directions.", "The distance to the next band is the least at one k-point, among the states within 0.1 eV of the edge.", "A density-of-states mass is that of one band with both spins which would hold as many carriers.", "The moments are held in their order, which a real crystal may have lost at 300 K. Another order, even of nearly the same energy, can halve or double a heavy mass.", "Values are capped at 50 mₑ. A heavier mass is only rough, and the interpolation's noise can make it far too light.", "These masses can depend strongly on the U, and with the same U two codes differed by a quarter in one of our tests. Real carriers in such a crystal may hop as small polarons, which are left out.", "Coordinates of k are in the reciprocal axes of the conventional cell.", "The remaining notes are on the crystal's structure and ground state.", "In our tests on oxides, the gap in r²SCAN with a U missed measured ones by 0.5 eV on average, and was about as often too wide as too narrow.", "r²SCAN+U can choose the wrong magnetic order, or give one to a crystal that really has none."], "caution": "Some of these results are doubtful; see the notes after them.", "structure": {"cell": {"a": 7.428, "b": 12.282, "c": 7.277, "beta": 97.98}, "sites": [["Cs", "2a", 0, 0, 0], ["Cs", "4b", 0.126, 0.2554, 0.3305], ["Cs", "4b", 0.1264, 0.2916, 0.8262], ["Rb", "2a", 0.2725, 0, 0.6505], ["Zn", "2a", 0.4272, 0, 0.1685], ["Fe", "2a", 0.8119, 0, 0.5235], ["O", "2a", 0.5615, 0, 0.4153], ["O", "4b", 0.3407, 0.131, 0.0526], ["O", "4b", 0.4336, 0.3709, 0.5993]], "relaxed_in": "r²SCAN+U (U = 2.5 eV on Fe)", "starting_structure": "a calculated one from the Open Quantum Materials Database"}, "values": {"electron_mass_mₑ": 0.45, "electron_masses_by_direction_mₑ": {"at 4° from [101]": 0.41, "along b": 0.42, "at 3° from [10−1]": 0.53}, "electron_density_of_states_mass_mₑ": 0.28, "effective_density_of_conduction_states_at_300_K_per_cm3": 3.6e+18, "conduction_bottom_at": "Γ", "distance_to_the_next_conduction_band_of_its_spin_eV": 1.33, "distance_to_the_conduction_bottom_of_the_other_spin_eV": 0.27, "hole_mass_mₑ": 35, "hole_masses_by_direction_mₑ": {"at 5° from the normal to the bc plane": 21, "at 5° from c": 42, "along b": "over 50"}, "hole_density_of_states_mass_mₑ": 12, "effective_density_of_valence_states_at_300_K_per_cm3": 1e+21, "valence_top_at": "near k = (0.5, 0.08, 0.3)", "distance_to_the_next_valence_band_of_its_spin_eV": 0.11, "distance_to_the_valence_top_of_the_other_spin_eV": 0.22}, "ground_state": {"method": "r²SCAN+U", "program": "dft", "energy_above_hull_meV_per_atom": 18, "magnetic_order": "ferromagnetic", "kind_of_order_is_decided_in_this_method": false}, "notes_on_the_results": {"notes": ["Holes, whose edge lies at a point near k = (0.5, 0.08, 0.3): 20.7 mₑ at 5° from the normal to the bc plane, 42.2 at 5° from c and 68 along b, with a harmonic mean of 34.7. Their density-of-states mass, that of one band with both spins which would hold as many carriers as all their valleys do, is 11.8 mₑ. At the edge's own wavevector, the next band of its spin lies 0.20 eV lower. Among the states within 0.1 eV of the edge, that vertical distance falls to about 0.11 eV. The other spin's edge lies about 0.22 eV lower.", "HSE06 puts the valence top at zone-boundary point k = (0, 1, 0.5), so the holes' masses may differ from these.", "The remaining notes are on the crystal's structure and ground state.", "The magnetic order is undecided, since the lowest states are too close to rank with confidence. The spins lie 7.2 Å or more apart and hardly couple, so they would be paramagnetic at all but the lowest temperatures.", "The gap depends on the order: in r²SCAN+U and on the same k-points, another state, with opposed spins and no net moment, has a gap that is 0.13 eV wider."], "on_the_method": {"known_error": "We have no test on magnets or on bands as narrow as its holes', whose masses depend strongly on the functional and the U, and whose real carriers often hop as small polarons."}}, "run_times": {"this_property": ["r²SCAN+U single point with band energies, 7 runs (13 atoms, 150 k-points, spin-polarised): from 34 s (bands at 320 k-points) to 1.7 min (bands at 139 k-points) on 16 vCPUs, summing to 7.5 min.", "BoltzTraP2, band interpolation and Boltzmann transport (13 atoms, 5 bands, 286 irreducible k-points): 13 s on 4 vCPUs (Intel Xeon).", "Together these used 2.0 vCPU-hours."]}}